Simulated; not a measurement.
{"formula": "Ca5N2Se2", "space_group": "C2/m", "property": "lattice thermal conductivity", "of": {"temperature_K": 600}, "method": {"name": "the phonons' Boltzmann equation with three-phonon, four-phonon and isotope scattering, and wave-like tunnelling between branches, on forces from r²SCAN", "program": "The DFT code, phono3py 4.13 and FourPhonon 1.3, with our own scripts for the force constants", "known_error": "In our tests near 300 K, some in PBEsol, crystals that were too anharmonic for this method or had imaginary modes came out at 0.3 to 4 times the measured value."}, "notes": ["The crystal is taken as perfectly ordered, and any mixing of its elements on one kind of site, as in a solid solution, would usually lower the conductivity, and greatly if their masses differ widely.", "An element's sites are numbered in the order in which the structure lists them.", "Wavevectors q are in the reciprocal axes of the conventional cell.", "The remaining notes are on the crystal's structure and ground state.", "The gap in r²SCAN is typically 20 to 30% too narrow, by our tests."], "caution": "Some of these results are doubtful; see the notes after them.", "values": {"conductivity_W_per_m_K": null}, "structure": {"cell": {"a": 13.306, "b": 4.734, "c": 7.576, "beta": 124.6}, "sites": [["Ca", "2a", 0, 0, 0], ["Ca", "4i", 0.1165, 0, 0.7258], ["Ca", "4i", 0.3483, 0, 0.6105], ["N", "4i", 0.115, 0, 0.4176], ["Se", "4i", 0.3763, 0, 0.0384]], "relaxed_in": "r²SCAN", "starting_structure": "a calculated one from the Alexandria database"}, "ground_state": {"method": "r²SCAN", "program": "dft", "energy_above_hull_meV_per_atom": 102, "magnetic_order": "none"}, "notes_on_the_results": {"notes": ["The conductivity isn't settled, since at 600 K the calculated widths of its phonons are on average 15.4% of their frequencies, counting none as over 100%, and we trust this perturbation theory only up to 8%. Without four-phonon scattering, whose calculated rates are unsure once they are so high, the mean width would be 8.3%. The fitted force constants give no imaginary phonon.", "The solution itself came to 1.20 W/(m K), as a mean over directions. That and the figures below may be far off, and count as no values. In our tests, crystals that were too anharmonic mostly came out at 0.4 to 0.9 times their measured conductivities, but CuI at 4 times. The force constants were fitted to the forces in 158 randomly displaced supercells, with Born charges found by perturbation theory with r²SCAN.", "By direction, the solution came to 1.27 W/(m K) along a, 1.21 along b and 1.21 along c, and its principal values are 1.12, 1.21 and 1.28. The lowest lies 15° from the normal to a and b.", "The heat capacity is 1.85 MJ/(m³ K). In displacements as large as classical thermal motion's, the cubic forces are 23% of the harmonic ones. The strongest bonds set that figure, which says little of a loosely held atom. Over all the modes, most of which carry little heat, the phonons' widths are on average 15.4% of their frequencies, and would be 8.3% without four-phonon scattering. Four-phonon collisions make 27% of the scattering of those that carry the heat.", "Half of the heat is carried by phonons below 47 cm⁻¹, and nine tenths below 244, in a spectrum that reaches 492. Half is carried by free paths of over 9.2 nm, in modes that hold 0.42% of the heat capacity. Half is carried by phonons that are faster than 3.4 km/s, and half by those that live longer than 2.1 ps. These medians follow whichever modes still carry the heat, so more scattering can raise them.", "By frequency, in steps of 50 cm⁻¹ from zero, the shares of the heat are 52, 20, 8, 7, 4, 2, 1 and 3%, with 3% above 400. By branch, counted from the lowest at each wavevector, the first 6 carry 13, 44, 13, 4, 2 and 1%, and the other 21 together 24%.", "These are the 8 modes with the largest shares of the heat on this mesh of 1,170 wavevectors, each with its number of equivalent wavevectors, its frequency, speed and lifetime, and their joint share: branch 2 at q = (1/5, 0, 0), ×2, 23 cm⁻¹, 3.7 km/s, 52 ps, 6.5%; branch 2 at q = (0, 0, 1/9), ×2, 22 cm⁻¹, 3.6 km/s, 45 ps, 5.2%; branch 2 at q = (1/5, 0, −1/9), ×2, 20 cm⁻¹, 3.5 km/s, 30 ps, 3.2%; branch 2 at q = (0, 1/13, 0), ×2, 21 cm⁻¹, 3.8 km/s, 23 ps, 2.8%; branch 3 at q = (0, 1/13, 0), ×2, 30 cm⁻¹, 5.5 km/s, 8.1 ps, 2.2%; branch 1 at q = (0, 1/13, 0), ×2, 19 cm⁻¹, 3.4 km/s, 20 ps, 2.1%; branch 1 at q = (1/5, 0, 0), ×2, 19 cm⁻¹, 3.8 km/s, 14 ps, 1.9%; branch 3 at q = (1/5, 0, −1/9), ×2, 31 cm⁻¹, 5.4 km/s, 7.5 ps, 1.9%. The modes nearest Γ also stand for the longer waves that the mesh misses, so their shares, and those of the lowest frequencies, depend on the mesh. The four-phonon rates are sampled at random, so the lifetime and share of a mode that is scattered mostly that way can be far off.", "It would be 34% higher without four-phonon scattering, the same with one isotope of each element, and the same by relaxation times. Tunnelling between modes gives 38% of it, or 0.46 W/(m K), which is left out of the shares of the heat above. Our own correction for the longest sound waves, which phono3py's mesh samples poorly, gives 10% of the conductivity. In grains of 100 nm, whose walls scatter every phonon, it is 1.04 W/(m K), or 87% as much. That includes 0.46 W/(m K) of tunnelling, which was calculated again with the walls' scattering added to the modes' widths. Of the heat in those grains, tunnelling aside, half is carried below 63 cm⁻¹ and nine tenths below 297, and the lowest three branches carry 61%. With tunnelling, the conductivity within such a grain is 1.07 W/(m K) along a, 1.10 along b and 1.07 along c. Tunnelling isn't calculated again for the mean values without four-phonon scattering and with one isotope of each element, but is held at 0.46 W/(m K).", "By the fitted force constants, the lowest optical mode at Γ is 78 cm⁻¹, with 88% of its kinetic energy on Ca (53% on Ca1 and 20% on Ca2); and the lowest mode of the waves that double the cell, at q = (1, 0, 1/2), is 42 cm⁻¹, with 74% of its kinetic energy on Ca (38% on Ca1 and 31% on Ca3) and 22% on Se. A mode can be low because its atoms are heavy, so these shares needn't show which atom is held most loosely.", "At 600 K its phonons are strongly damped. Heat then also shifts their frequencies, which is left out, and can change the value by a third or more.", "A separate calculation of its harmonic spectrum, by frozen waves, found no imaginary mode at its own wavevectors."]}, "run_times": {"this_property": ["Drawing of randomly displaced supercells: 1 s on 4 vCPUs (Intel Xeon).", "r²SCAN single point, 104 runs: from 6 s to 59 s (both of those: 45 atoms, 2×2×2 k-mesh) on 16 vCPUs, summing to 23 min.", "r²SCAN single point, 58 runs: from 22 s (27 atoms, 12 k-points) to 41 s (36 atoms, 9 k-points) on 4 vCPUs (Intel Xeon), summing to 30 min.", "r²SCAN DFPT permittivity and Born charges with their ground state (9 atoms, 72 k-points, further k-points of its own for the field's response): 33 s on 16 vCPUs (Intel Xeon).", "phono3py and FourPhonon, phonon Boltzmann transport with three-phonon scattering and randomly sampled four-phonon processes, after a fit of force constants to given forces (9 atoms, 1,170 three-phonon q-points): 5.3 min on 16 vCPUs (AMD EPYC).", "Together these used 9.7 vCPU-hours."]}}